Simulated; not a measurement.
{"formula": "Ba2Pd6ZnIn", "space_group": "R-3", "property": "optical response and colour of a metal", "method": {"name": "r²SCAN", "program": "dft", "known_error": "In our tests on 21 metals, its reflectance near 633 nm missed the measured one by 4 percentage points in the median, but by 19 to 28 in copper, TiN and AuAl₂, and in an earlier test by 38 in VN."}, "notes": ["The spectrum is that of independent particles, without local fields or spin–orbit coupling. The free electrons' damping isn't calculated, but taken as 0.1 eV. The transitions between bands are smeared by 0.1 eV, and their lifetimes, which would smooth peaks and dips, are left out.", "A reflectance is a flat surface's at normal incidence, and the colour is that of its mirror reflection in daylight. They and ε are means over polarisations. The film is free-standing and has that mean ε, and the sunlight is AM1.5G. The sphere is far smaller than the wavelength, and a value for a range is a mean over photon energy.", "The lowest plasmon is taken as the first energy at which ε₁ rises through zero with an ε₂ under 2, or under 5 if that zero is sharp."], "structure": {"cell": {"a": 6.833, "c": 16.452}, "sites": [["Ba", "6c", 0, 0, 0.1996], ["Pd", "18f", 0.054, 0.2575, 0.6312], ["Zn", "3a", 0, 0, 0], ["In", "3b", 0, 0, 0.5]], "relaxed_in": "r²SCAN", "starting_structure": "a calculated one from the Alexandria database"}, "values": {"unscreened_plasma_energy_of_free_electrons_eV": 2.85, "least_unscreened_plasma_energy_over_polarisations_eV": 2.1, "polarisation_of_plasmon_and_onset": "across c", "lowest_plasmon_eV": null, "interband_onset_eV": null, "reflectance_percent": {"450 nm": 48, "550 nm": 48, "633 nm": 50, "650 nm": 51}, "permittivity_at_633_nm": {"ε1": -1.6, "ε2": 13}, "interband_ε2": {"0.5 eV": 58, "0.75 eV": 34, "1 eV": 37, "1.25 eV": 23, "1.5 eV": 19, "2 eV": 13, "3 eV": 10, "5 eV": 4.3}, "plasmonic_quality_−ε1/ε2_at_633_nm": 0.13, "colour_CIELAB": {"L*": 75, "a*": 1, "b*": 0, "C*": 1}, "sunlight_absorbed_by_an_opaque_piece_percent": 45, "daylight_through_a_10_nm_film_percent": 34, "width_of_hyperbolic_range_eV": 0.0, "absorption_of_a_small_sphere_in_water_um2_per_um3": {"400 to 700 nm": 20, "700 to 1350 nm": 6.4}, "mean_interband_ε2_from_800_to_2500_nm": 32}, "ground_state": {"method": "r²SCAN", "program": "dft", "energy_above_hull_meV_per_atom": 80, "magnetic_order": "none"}, "notes_on_the_results": {"notes": ["The free electrons' plasma energy is 2.85 eV (3.2 across c and 2.1 along c). The plasmon is given for light polarised across c, where the crystal conducts best. That polarisation's ε₁ first rises through zero at 0.82 eV, but with an ε₂ of 38 that is too damped to count as a plasmon. That polarisation has no plasmon up to 24 eV.", "For light polarised across c, the ε₂ of the transitions between bands is already over 1 at 0.3 eV, the lowest energy that is looked at, so no onset is given.", "At 633 nm, by axis, ε is −4.6 + 14i across c and 4.4 + 12i along c. Depending on the polarisation, it reflects 55% across c and 40% along c, a contrast of 15 points.", "The absorption of a small sphere of it in water has no strong, clear peak between 0.5 and 5 eV, but rises to 95 μm² per μm³ by 5 eV. The sphere's plasmon needs ε₁ near −3.5 and a small ε₂.", "From 0.92 eV to 3.52 eV, ε₁ is negative for one polarisation and positive for another, and that is the widest of several such stretches. But to count as hyperbolic it has to be larger in size than ε₂ in both, and no such range is 0.05 eV wide. Within that stretch it comes nearest at 1.94 eV, where ε is −4.8 + 14i across c and 4.2 + 12i along c."]}, "run_times": {"this_property": ["r²SCAN single point with independent-particle optics (10 atoms, 324 k-points, 180 bands, k·p interpolation between the k-points): 4.6 min on 4 vCPUs (Intel Xeon)."]}}